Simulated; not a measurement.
{"conductor": "Nb3Al (A15)", "space_group": "Pm-3n (223)", "shape": "a free-standing wire along [111]", "atoms_in_the_bare_cut's_repeat": "Al4Nb12", "nominal_diameter_nm_at_r²SCAN's_lattice": 0.63, "series": ["The wires of Nb3Al (A15) along [111]"], "about": "The ballistic conductance counts the channels that are open along the current, with the atoms at rest. It's the most that this perfect periodic structure could pass, with ideal contacts, and isn't a resistivity: a real line conducts far less once it's longer than a mean free path, and roughness can scatter its surface's states most.", "method": "Plane-wave PAW DFT in VASP, in r²SCAN, PBEsol, RPBE and PBEsol+SOC, at 450 eV, with the datasets Al and Nb_pv, about 11 Å of vacuum and no dipole correction. The structure is r²SCAN's, and in PBEsol and RPBE it's scaled evenly to that method's own bulk volume, without being relaxed again. PBEsol+SOC adds spin–orbit coupling to PBEsol's converged potential, without further self-consistency. The self-consistent run, which gives the work function, has a Gaussian smearing of 0.06 eV, and k-points that span 60 Å or more. In its fixed potential we took the bands and their slopes at 21 k-points in r²SCAN, on a mesh that is 3 times as fine near the Fermi level. Our own script then continued each level linearly across its cell of that mesh, found the chemical potential at 300 K, and averaged the number of open channels over the electrons' energies. The bulk's values are calculated likewise, along the same direction. The nominal diameter and cross-section are those of a cylinder that holds the conductor's atoms at the bulk's mean volume for an atom. The excess energy is at 0 K, over as much of the bulk crystal as its atoms make. 1 fΩ m² is 10⁻¹⁵ Ω m², and one quantum is 77.5 µS.", "structure_found_by": "Of the round cuts of about this diameter through the crystal, we took the one that breaks the fewest bonds for its girth and keeps near the formula, by a count of bonds and not by DFT. It keeps r²SCAN's bulk lattice along its axis, in the shortest repeat. PBEsol relaxed all its atoms, both as cut and from a shaken start with no symmetry. The shaken one ended 0.015 eV lower, and r²SCAN then relaxed that. Longer repeats and other packings weren't searched, so it needn't be the lowest form, and a real wire might reconstruct or break up. r²SCAN's relaxation has 0.1 eV of smearing, and k-points that span 80 Å or more. With those it also tried a start with parallel moments and one with mixed signs. The cell is 0.006 eV lower with moments, so it was relaxed again with them, and the other methods start from those. Each method's final run also started from larger moments, whose state is taken, with no further relaxation, if it's over 3 meV lower. r²SCAN was also searched again with its final run's settings, from parallel and mixed moments, and the lowest settled state is taken if it's over 3 meV lower, in that method alone and with no further relaxation. Another magnetic order may be lower still.", "tests": "Our sums gave free electrons' exact conductance within 1% in one, two and three dimensions, but they can miscount at a node or a small gap, usually upwards, unless the mesh there is very fine. Several metals' bulk conductances are within about 1% of those that a second code, our DFT code, gave by another method, and CoSi's and CuAl2's within 3%. A finer mesh moved most tested bulks' by at most about 1%. In six wires, of Cu, Ru, Mo, NiAl, CoSi and NbAs, a cutoff of 600 eV, 5 Å more vacuum or denser k-points in the self-consistent run moved r²SCAN's conductance by at most 1.3%, its excess energy by 0.2% and its work function by 0.09 eV (2%). Two other settings matter more. ", "lab_check": "The conductance hasn't been checked against measurements. The work functions missed our check, on 24 clean faces of ten elements, in films of 1.5 nm or more, against Derry, Kern and Worth's recommended values (as arXiv:1902.07811 quotes them). On average r²SCAN's were 0.28 eV (5.9%) off, PBEsol's 0.20 eV (4.2%) and RPBE's 0.41 eV (8.7%), mostly too low, where our mark was 5%. Their changes between faces were 38 to 43% off, against a mark of 35%, though about 89% had the right sign.", "doubts": ["Some of these results are doubtful; see the notes after them."], "results": {"r²SCAN": {"ballistic_conductance_along": {"[111]": {"in_quanta_of_2e2_over_h": 0.288, "per_area_of_the_cross_section_per_fOhm_m2": 0.0713, "the_bulk's_per_fOhm_m2": 1.02, "over_the_bulk's": 0.0697, "quanta_with_the_chemical_potential_shifted_by_eV": {"-0.2": 1.65, "-0.1": 0.78, "+0.1": 0.685, "+0.2": 0.906}, "percent_in_the_up_spin": 46, "conductivity_over_the_bulk's_if_all_states_had_one_lifetime": 0.0329}}, "gap_eV": 0.05, "density_of_states_at_the_chemical_potential_per_eV_and_atom_of_the_conductor": 0.281, "the_bulk's_density_of_states": 1.75, "work_function_eV": 3.57, "excess_energy_eV_per_atom": 1.687, "excess_energy_per_nominal_surface_J_m2": 2.42, "moments_in_the_atoms'_spheres_muB": {"least": -0.2, "most": 0.29, "sum": 0.04}}, "PBEsol": {"lengths_scaled_by": 0.9917, "ballistic_conductance_along": {"[111]": {"in_quanta_of_2e2_over_h": 0.407, "per_area_of_the_cross_section_per_fOhm_m2": 0.103, "the_bulk's_per_fOhm_m2": 1.0, "over_the_bulk's": 0.102, "quanta_with_the_chemical_potential_shifted_by_eV": {"-0.2": 1.62, "-0.1": 1.07, "+0.1": 1.25, "+0.2": 1.74}, "conductivity_over_the_bulk's_if_all_states_had_one_lifetime": 0.0411}}, "gap_eV": 0.09, "density_of_states_at_the_chemical_potential_per_eV_and_atom_of_the_conductor": 0.38, "the_bulk's_density_of_states": 1.7, "work_function_eV": 3.68, "excess_energy_eV_per_atom": 1.738, "excess_energy_per_nominal_surface_J_m2": 2.53, "moments_in_the_atoms'_spheres_muB": "none"}, "RPBE": {"lengths_scaled_by": 1.0073, "ballistic_conductance_along": {"[111]": {"in_quanta_of_2e2_over_h": 0.258, "per_area_of_the_cross_section_per_fOhm_m2": 0.063, "the_bulk's_per_fOhm_m2": 1.01, "over_the_bulk's": 0.0626, "quanta_with_the_chemical_potential_shifted_by_eV": {"-0.2": 1.57, "-0.1": 0.945, "+0.1": 1.18, "+0.2": 1.77}, "conductivity_over_the_bulk's_if_all_states_had_one_lifetime": 0.0238}}, "gap_eV": 0.11, "density_of_states_at_the_chemical_potential_per_eV_and_atom_of_the_conductor": 0.283, "the_bulk's_density_of_states": 1.91, "work_function_eV": 3.49, "excess_energy_eV_per_atom": 1.478, "excess_energy_per_nominal_surface_J_m2": 2.09, "moments_in_the_atoms'_spheres_muB": "none"}, "PBEsol+SOC": {"lengths_scaled_by": 0.9917, "ballistic_conductance_along": {"[111]": {"in_quanta_of_2e2_over_h": 0.415, "per_area_of_the_cross_section_per_fOhm_m2": 0.104, "the_bulk's_per_fOhm_m2": 0.945, "over_the_bulk's": 0.11, "quanta_with_the_chemical_potential_shifted_by_eV": {"-0.2": 1.63, "-0.1": 1.07, "+0.1": 1.22, "+0.2": 1.64}, "conductivity_over_the_bulk's_if_all_states_had_one_lifetime": 0.0462}}, "gap_eV": 0.08, "density_of_states_at_the_chemical_potential_per_eV_and_atom_of_the_conductor": 0.391, "the_bulk's_density_of_states": 1.67}}, "agreement_on_the_conductance_per_area": {"[111]": {"range_across_methods_as_percent_of_their_mean": 49, "it_is": "below the bulk's in every method"}}, "inside_the_wire": {"about": "In r²SCAN. The shares of the conductance along [111] weigh each state by its projections on the atoms' spheres, which favour d orbitals.", "a_bond_joins_atoms_of_the_ideal_cut_within_A": 3.49, "percent_of_the_bulk's_bonds_lost": 47, "mean_change_in_a_bond's_length_percent": -5.0, "widest_distance_across_between_nuclei_A": 5.2, "percent_of_atoms_that_lost_a_bond": 100, "percent_of_the_conductance_on_those": 100}, "structure_in_r²SCAN": {"repeat_A": [[9.0151, 0.0, 0.0]], "currents'_directions": {"[111]": [1.0, 0.0, 0.0]}, "atoms_A": [["Nb", 3.82, 5.026, 7.141], ["Nb", 6.696, 4.519, 8.26], ["Nb", 8.255, 3.523, 6.216], ["Nb", 2.252, 2.877, 7.249], ["Nb", 0.968, 5.524, 8.193], ["Al", 5.958, 4.998, 5.364], ["Al", 1.509, 5.044, 5.543], ["Nb", 5.218, 2.588, 6.379], ["Al", 0.032, 3.071, 8.974], ["Al", 4.566, 2.933, 8.999], ["Nb", 8.121, 6.121, 6.412], ["Nb", 2.349, 4.199, 9.722], ["Nb", 5.781, 6.92, 7.49], ["Nb", 3.521, 3.505, 4.865], ["Nb", 4.487, 5.803, 9.52], ["Nb", 7.009, 1.838, 8.031]], "their_moments_muB": [0.02, -0.05, 0.0, 0.0, 0.08, 0.0, -0.01, 0.15, 0.0, 0.0, -0.08, 0.02, 0.22, 0.23, -0.25, -0.21]}, "notes_on_the_results": {"doubts": ["An atom moved by 0.9 Å from the ideal cut, so this has partly rebuilt itself, and may no longer have the named faces or the crystal's packing.", "It has moments in r²SCAN, unlike the bulk in these runs. r²SCAN tends to overestimate a metal's moments, so they may be too large or spurious.", "The methods differ by over half on the largest moment, which is part of their spread.", "Its moments gain only 6 meV, on few k-points, and weren't checked on denser ones, which removed some such gains in other wires.", "In r²SCAN, PBEsol, RPBE and PBEsol+SOC it has a gap, so only thermal carriers conduct, and their number is very unsure, as these functionals usually underestimate gaps. The work function is then counted from within that gap."]}, "run_times": ["r²SCAN relaxation of a bulk crystal, in VASP, 2 runs (8 atoms): 41 to 96 s each on 16 vCPUs (AMD EPYC).", "r²SCAN bands of a bulk crystal, in VASP (8 atoms): 322 s on 32 vCPUs (AMD EPYC).", "PBEsol relaxation of a bulk crystal, in VASP, 2 runs (8 atoms): 20 to 52 s each on 16 vCPUs (AMD EPYC).", "PBEsol bands of a bulk crystal, in VASP (8 atoms): 122 s on 32 vCPUs (Intel Xeon).", "RPBE relaxation of a bulk crystal, in VASP, 2 runs (8 atoms): 23 to 53 s each on 16 vCPUs (AMD EPYC).", "RPBE bands of a bulk crystal, in VASP (8 atoms): 113 s on 32 vCPUs (AMD EPYC).", "PBEsol bands with spin–orbit coupling of a bulk crystal, in VASP (8 atoms): 656 s on 32 vCPUs (AMD EPYC).", "PBEsol relaxation of a wire, in VASP, 2 runs (16 atoms): 407 to 678 s each on 32 vCPUs (AMD EPYC).", "r²SCAN relaxation of a wire, in VASP, 2 runs (16 atoms): 1,504 to 2,829 s each on 32 vCPUs (AMD EPYC).", "r²SCAN single point of a wire, in VASP, 5 runs (16 atoms): 440 to 12,034 s each on 32 vCPUs (AMD EPYC, Intel Xeon).", "r²SCAN bands of a wire, in VASP (16 atoms): 2,201 s on 32 vCPUs (AMD EPYC).", "r²SCAN single point of a bulk crystal, in VASP (8 atoms): 166 s on 16 vCPUs (Intel Xeon).", "PBEsol bands of a wire, in VASP (16 atoms): 1,129 s on 32 vCPUs (AMD EPYC).", "PBEsol single point of a wire, in VASP (16 atoms): 194 s on 32 vCPUs (AMD EPYC).", "PBEsol single point of a bulk crystal, in VASP (8 atoms): 111 s on 16 vCPUs (Intel Xeon).", "RPBE bands of a wire, in VASP (16 atoms): 1,004 s on 32 vCPUs (AMD EPYC).", "RPBE single point of a wire, in VASP (16 atoms): 238 s on 32 vCPUs (AMD EPYC).", "RPBE single point of a bulk crystal, in VASP (8 atoms): 125 s on 16 vCPUs (AMD EPYC).", "PBEsol bands with spin–orbit coupling of a wire, in VASP (16 atoms): 4,068 s on 32 vCPUs (AMD EPYC)."]}